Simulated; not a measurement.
{"formula": "LiZnSb", "space_group": "F-43m", "property": "orbital make-up of the electronic states", "method": {"name": "r²SCAN, with Löwdin's projections of the states", "program": "our DFT code", "known_error": "In our tests on 61 crystals, our DFT code and VASP agreed within 0.05 eV on a centre and 1 point on a share nine times in ten, but another choice of orbitals often changes a share by 10 to 60% of itself, and typically moves a centre by 0.1 eV, or by 0.3 for an early metal's d and 0.7 for a metal's p."}, "notes": ["Our DFT code projects the states on free atoms' orbitals, made orthogonal by Löwdin's method, and our own script averages over energy, so counts and shares are approximate.", "A shell's centre is the mean energy of the middle 80% of its filled states, over all its element's atoms, and its marks are the means around their 10% and 90% points. Its count includes its share of the bonds, so a formally empty shell has one too.", "In our tests against measurement (in arXiv:1505.05245 and arXiv:2007.11150), r²SCAN put the d states of Zn and Cd 1.6 to 3.2 eV too high.", "Energies are from the valence-band top, and states are counted down to −17 eV. A shell may have gaps between its marks, so its centre is a mean and needn't be a level. Weight in a distant band can pull a mark far out, and the centre too.", "The shares of the highest filled and the lowest empty state are means over any states that are degenerate with them. Those within 0.3 eV can differ, since a flatter band nearby can outweigh that state.", "These states are calculated without spin–orbit coupling, which would split Sb 5p.", "The remaining notes are on the crystal's structure and ground state.", "The gap in r²SCAN is typically 20 to 30% too narrow, by our tests.", "With spin–orbit coupling a gap in r²SCAN is usually too narrow, so it needn't be nearer the real one than the gap without."], "caution": "Some of these results are doubtful; see the notes after them.", "structure": {"cell": {"a": 6.344}, "sites": [["Li", "4a", 0, 0, 0], ["Zn", "4b", 0.5, 0.5, 0.5], ["Sb", "4c", 0.25, 0.25, 0.25]], "relaxed_in": "r²SCAN", "starting_structure": "a calculated one from the Materials Cloud three-dimensional crystals database, as copied in the data set Massive Atomic Diversity"}, "values": {"filled_shells": {"Zn 3d": {"electrons_per_atom": 10.0, "centre_eV": -7.6, "lower_mark_eV": -7.7, "upper_mark_eV": -7.4}, "Sb 5s": {"electrons_per_atom": 1.7, "centre_eV": -9.73, "lower_mark_eV": -10.5, "upper_mark_eV": -5.5}, "Sb 5p": {"electrons_per_atom": 4.7, "centre_eV": -2.75, "lower_mark_eV": -5.4, "upper_mark_eV": -1.1}}, "shares_within_0.3_eV_of_the_valence_band_top_percent": {"Sb 5p": 93, "Zn 3d": 3, "the rest": 5}, "shares_within_0.3_eV_of_the_conduction_band_bottom_percent": {"Sb 5p": 9, "Sb 5s": 7, "the rest": 83}, "shares_of_the_highest_filled_state_percent": {"Sb 5p": 95, "Zn 3d": 3, "the rest": 2}, "shares_of_the_lowest_empty_state_percent": {"Sb 5s": 1, "the rest": 98}}, "ground_state": {"method": "r²SCAN", "program": "our DFT code", "energy_above_hull_meV_per_atom": 10, "magnetic_order": "none"}, "notes_on_the_results": {"notes": ["The rest of the states lies in shells that aren't named, such as most elements' outer s, or in no orbital, as between the atoms. At the conduction-band bottom it is so large that the named shells are a poor description. Most metals' empty p shells aren't projected on, so their neighbours' counts and shares take in part of that weight.", "The remaining notes are on the crystal's structure and ground state.", "The crystal lies 10 meV per atom above another structure of this formula, one from Alexandria in space group F-43m too but with its atoms arranged differently.", "Another structure of this formula, one from the Materials Project in space group P6_3mc, lies 6 meV per atom below the crystal."]}, "run_times": {"this_property": ["Our DFT code, r²SCAN single point with density of states (3 atoms, 7×7×7 k-mesh, 15×15×15 k-mesh for the density of states): 8 s on 4 vCPUs (AMD EPYC)."]}}